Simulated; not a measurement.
{"formula": "Ba3Ga2TiO8", "space_group": "P-3m1", "property": "band gap under pressure", "method": {"name": "r²SCAN, from cells of slightly less and more volume with the shape and atoms relaxed, at 0 K", "program": "dft", "known_error": "In our tests of r²SCAN on nine mostly stiff crystals without moments, the gap's dE/d ln V was on average 1.0 eV from the measured one and its dE/dP 7 meV per GPa, though a soft crystal's error per GPa can be many times that."}, "notes": ["The remaining notes are on the crystal's structure and ground state.", "In a wide-gap oxide of Ti, V, Nb, Ta, Mo or W, the gap in r²SCAN is typically 0 to 15% below the measured edge of absorption, by our tests."], "caution": "Some of these results are doubtful; see the notes after them.", "values": {"gap_slope_with_pressure_meV_per_GPa": 32.0, "gap_slope_with_log_volume_eV": -3.63, "least_direct_gap_slope_with_log_volume_eV": null, "hydrostatic_bulk_modulus_GPa": 113}, "structure": {"cell": {"a": 5.697, "c": 7.387}, "sites": [["Ba", "1a", 0, 0, 0], ["Ba", "2d", "1/3", "2/3", 0.3363], ["Ga", "2d", "1/3", "2/3", 0.7691], ["Ti", "1b", 0, 0, 0.5], ["O", "2d", "1/3", "2/3", 0.0077], ["O", "6i", 0.1614, 0.8386, 0.6594]], "relaxed_in": "r²SCAN", "starting_structure": "a calculated one from the Alexandria database"}, "ground_state": {"method": "r²SCAN", "program": "dft", "energy_above_hull_meV_per_atom": 67, "band_gap_eV": 3.09, "magnetic_order": "none"}, "notes_on_the_results": {"notes": ["With 2% less and more volume (steps of 0.02 in ln V), and the shape and atoms relaxed, the pressure changes by +2.37 and −2.17 GPa, which is a bulk modulus of 113 GPa. Each 1% of volume changes a by 0.35% and c by 0.31%.", "The r²SCAN gap changes by +74 meV when squeezed and by −71 meV when stretched, so dE/d ln V is −3.63 eV and dE/dP is 32.0 meV per GPa.", "The least direct gap changes by +61 meV when squeezed and by −72 meV when stretched. Those make no single slope. The squeezed side alone gives a dE/d ln V of −3.07 eV and the stretched side −3.60, and neither counts as a result."]}, "run_times": {"this_property": ["r²SCAN relaxation in a fixed cell, 5 runs (14 atoms, 240 k-points): from 7 s (2 steps) to 18 s (5 steps) on 16 vCPUs, summing to 58 s.", "r²SCAN single point with band energies, 3 runs (14 atoms, 48 k-points, bands at 37 k-points): 12 to 24 s each on 4 vCPUs (Intel Xeon), summing to 49 s.", "Together these used 19 vCPU-minutes."]}}